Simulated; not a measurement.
{"formula": "CsHB2P2O9", "space_group": "P2_1/c", "property": "orbital make-up of the electronic states", "method": {"name": "r²SCAN, with Löwdin's projections of the states", "program": "our DFT code", "known_error": "In our tests on 61 crystals, our DFT code and VASP agreed within 0.05 eV on a centre and 1 point on a share nine times in ten, but another choice of orbitals often changes a share by 10 to 60% of itself, and typically moves a centre by 0.1 eV, or by 0.3 for an early metal's d and 0.7 for a metal's p."}, "notes": ["Our DFT code projects the states on free atoms' orbitals, made orthogonal by Löwdin's method, and our own script averages over energy, so counts and shares are approximate.", "A shell's centre is the mean energy of the middle 80% of its filled states, over all its element's atoms, and its marks are the means around their 10% and 90% points. Its count includes its share of the bonds, so a formally empty shell has one too.", "What a shell has below the lowest energy that is counted, as in the 2s bands of N, O and F, is left out, so its count can be short.", "Energies are from the valence-band top, and states are counted down to −12 eV, or −17 for Cs 5p. A shell may have gaps between its marks, so its centre is a mean and needn't be a level. Weight in a distant band can pull a mark far out, and the centre too.", "The shares of the highest filled and the lowest empty state are means over any states that are degenerate with them. Those within 0.3 eV can differ, since a flatter band nearby can outweigh that state.", "The empty d shell of Cs isn't projected on, so the other atoms' shares take in part of that weight.", "These states are calculated without spin–orbit coupling, which would split Cs 5p.", "The remaining notes are on the crystal's structure and ground state.", "The gap in r²SCAN is typically 20 to 30% too narrow, by our tests."], "caution": "Some of these results are doubtful; see the notes after them.", "values": {"filled_shells": {"Cs 5p": {"electrons_per_atom": 6.0, "centre_eV": -5.48, "lower_mark_eV": -5.8, "upper_mark_eV": -4.5}, "H 1s": {"electrons_per_atom": 0.4, "centre_eV": -7.83, "lower_mark_eV": -9.9, "upper_mark_eV": -4.9}, "B 2p": {"electrons_per_atom": 1.1, "centre_eV": -6.24, "lower_mark_eV": -9.0, "upper_mark_eV": -2.8}, "P 3p": {"electrons_per_atom": 1.1, "centre_eV": -5.77, "lower_mark_eV": -8.5, "upper_mark_eV": -2.5}, "O 2p": {"electrons_per_atom": 5.0, "centre_eV": -3.18, "lower_mark_eV": -7.9, "upper_mark_eV": -0.6}}, "shares_within_0.3_eV_of_the_valence_band_top_percent": {"O 2p": 97, "B 2p": 1, "the rest": 2}, "shares_within_0.3_eV_of_the_conduction_band_bottom_percent": {"O 2p": 3, "H 1s": 2, "B 2p": 1, "the rest": 94}, "shares_of_the_highest_filled_state_percent": {"O 2p": 97, "B 2p": 1, "the rest": 2}, "shares_of_the_lowest_empty_state_percent": {"H 1s": 2, "O 2p": 1, "the rest": 96}}, "structure": {"cell": {"a": 6.83, "b": 12.399, "c": 8.998, "beta": 98.2}, "sites": [["Cs", "4e", 0.2221, 0.1188, 0.1884], ["H", "4e", 0.2758, 0.5141, 0.4024], ["B", "4e", 0.1139, 0.6365, 0.9719], ["B", "4e", 0.4247, 0.6427, 0.8613], ["P", "4e", 0.2196, 0.0397, 0.6686], ["P", "4e", 0.3628, 0.7055, 0.5593], ["O", "4e", 0.1007, 0.1331, 0.5884], ["O", "4e", 0.138, 0.5707, 0.1154], ["O", "4e", 0.1486, 0.7494, 0.0202], ["O", "4e", 0.1998, 0.0463, 0.8374], ["O", "4e", 0.234, 0.6002, 0.8677], ["O", "4e", 0.3753, 0.593, 0.5031], ["O", "4e", 0.4354, 0.0501, 0.6428], ["O", "4e", 0.4354, 0.7141, 0.7296], ["O", "4e", 0.4991, 0.7114, 0.9929]], "relaxed_in": "r²SCAN", "starting_structure": "a calculated one from the Materials Project"}, "ground_state": {"method": "r²SCAN", "program": "our DFT code", "energy_above_hull_meV_per_atom": 0, "magnetic_order": "none"}, "notes_on_the_results": {"notes": ["The highest energy at which Cs 5p holds most of the states is −5.30 eV, with no empty range between that and the next filled states.", "The rest of the states lies in shells that aren't named, such as most elements' outer s, or in no orbital, as between the atoms. At the conduction-band bottom it is so large that the named shells are a poor description. Most metals' empty p shells aren't projected on, so their neighbours' counts and shares take in part of that weight."]}, "run_times": {"this_property": ["Our DFT code, r²SCAN single point with density of states (60 atoms, 36 k-points, 280-point k-mesh for the density of states): 3.0 min on 16 vCPUs (AMD EPYC)."]}}